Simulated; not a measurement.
{"formula": "Sc4Ag3Al", "space_group": "P4/mmm", "property": "electric field gradients and quadrupole couplings", "method": {"name": "r²SCAN", "program": "dft", "known_error": "In our tests on 74 crystals, 83 quadrupole couplings of various elements lay typically 10% from the measured ones, and within 25% four times in five, though small ones can be far off."}, "notes": ["The gradients are for atoms at rest. Vzz is the tensor's principal value of largest size. A coupling is the size of eQVzz/h, for the isotope's tabulated quadrupole moment Q (Stone, IAEA, INDC(NDS)-0833, 2021). A site's number counts its element's sites in the structure's order."], "structure": {"cell": {"a": 3.416, "c": 13.573}, "sites": [["Sc", "2g", 0, 0, 0.1253], ["Sc", "2g", 0, 0, 0.3752], ["Ag", "1c", 0.5, 0.5, 0], ["Ag", "2h", 0.5, 0.5, 0.2539], ["Al", "1d", 0.5, 0.5, 0.5]], "relaxed_in": "r²SCAN", "starting_structure": "a calculated one from the Alexandria database"}, "values": {"sites": {"Sc1": {"Vzz_1e21_V_per_m2": -0.4, "asymmetry": 0.0, "isotope": "45Sc", "quadrupole_coupling_size_MHz": 2.12, "highest_NQR_line_MHz": 0.455}, "Sc2": {"Vzz_1e21_V_per_m2": 0.27, "asymmetry": 0.0, "isotope": "45Sc", "quadrupole_coupling_size_MHz": 1.41, "highest_NQR_line_MHz": 0.302}, "Ag1": {"Vzz_1e21_V_per_m2": 2.42, "asymmetry": 0.0}, "Ag2": {"Vzz_1e21_V_per_m2": -0.34, "asymmetry": 0.0}, "Al": {"Vzz_1e21_V_per_m2": -0.7, "asymmetry": 0.0, "Vzz_axis": "along c", "isotope": "27Al", "quadrupole_coupling_size_MHz": 2.47, "highest_NQR_line_MHz": 0.742}}}, "ground_state": {"method": "r²SCAN", "program": "dft", "energy_above_hull_meV_per_atom": 1, "magnetic_order": "none"}, "notes_on_the_results": {"notes": ["By Löwdin's projections, Al's p orbital along the axis of Vzz holds 1.03 electrons, and the two across it 0.85 each on average. These counts move charge from anions to cations, so they compare only between sites with like neighbours, and to about 0.03 electron. In our tests an imbalance of under 0.2 electron followed the gradient poorly.", "At Sc1, Sc2, Ag1 and Ag2, a coarser mesh of k-points may change the gradient by up to a quarter, or by 0.04 × 10²¹ V/m² where it is small."]}, "run_times": {"this_property": ["r²SCAN single point with electric field gradients (8 atoms, 2,592 k-points): 13 s on 16 vCPUs (AMD EPYC).", "r²SCAN single point with electric field gradients (8 atoms, 1,176 k-points): 25 s on 4 vCPUs (AMD EPYC).", "r²SCAN single point (8 atoms, 600 k-points): 20 s on 4 vCPUs (AMD EPYC).", "Together these used 6.5 vCPU-minutes."]}}